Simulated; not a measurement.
{"material": "amorphous Nb₁₂Ba₉Te₇₉ oxide", "family": "optical oxide films and glasses", "design": {"base": "Te", "second": "Ba", "second_percent": 9, "third": "Nb", "third_percent": 12, "fourth": null, "fourth_percent": 0}, "nominal_atomic_percent": {"Ba": 3.03, "Nb": 4.04, "O": 66.33, "Te": 26.6}, "method": "One cell of this glass, which learned potentials quenched from the melt and DFT then relaxed. One cell's values scatter about the glass's. Springs kept the hot anions from pairing. So fast a quench leaves more disorder than a real glass has, and the composition may really crystallise or unmix. VASP then calculated the cells in r²SCAN+rVV10 at one k-point, without spin. A cell counts as relaxed if no force is over 0.15 eV/Å. A learned potential proposes how the ions follow a strain or a field, and directions in which it slides are pinned. That can leave one cell's modulus a fifth too high. The moduli are Voigt's averages, an upper bound. Neighbours are counted within 1.32 times the cation's usual distance to its three nearest anions, and their means are over the cations. The mean bond length averages each kind of bond's median. The formation energy is from the elements' crystals and molecules, whose runs had their own cutoff and k-meshes, with no correction. The electrons' responses are plain r²SCAN's. The spectrum is of independent electrons on a finer mesh, with the empty bands raised by HSE06's shift. Tauc's line is fitted where α is 30,000 to 200,000 per cm, and no gap is given where it ends well below the cells' lowest transitions. The index is at 633 nm, from ε∞ in a finite field, with that spectrum's dispersion.", "check_against_measurements": {"summary": "Against measurements on dense films and bulk glasses of oxides and oxynitrides, this method's mean error, and its root-mean-square error in a change, were: density 1% low and 5% (45 cases); Young's modulus 18% low and 21% (29 cases); index 1% high and 3% (34 cases); dielectric constant κ 3% low and 37% (76 cases); Tauc gap 13% low and 23% (31 cases, and 1 with no value). Over amorphous materials of all sorts, they were 1% high and 2% for 50 bond lengths, and 1% high and 13% for 53 coordination numbers. No formation energy or thermal conductivity was compared.", "properties": {"density": {"bar": "met", "least_change_taken_as_resolved": "12%"}, "Young's modulus": {"bar": "missed, with an error in a change of 21% (23% among films), against a bar of 11% and 64% for predicting no change", "least_change_taken_as_resolved": "26%"}, "refractive index": {"bar": "missed, with an error in a change of 4.1% among films, against a bar of 3.5% and 19% for predicting no change", "least_change_taken_as_resolved": "7%"}, "dielectric constant κ": {"bar": "missed, with an error in a change of 37% (45% among films), against a bar of 15% and 90% for predicting no change", "least_change_taken_as_resolved": "57%"}, "Tauc gap": {"bar": "missed, with an error in a change of 23%, against a bar of 9% and 39% for predicting no change", "least_change_taken_as_resolved": "26%"}, "mean bond length": {"bar": "missed, with an error in a change of 2.7% among films, against a bar of 2% and 22% for predicting no change", "least_change_taken_as_resolved": "4%"}, "mean coordination number": {"bar": "missed, with an error in a change of 13% (15% among films), against a bar of 10% and 69% for predicting no change", "least_change_taken_as_resolved": "17%"}}}, "atoms_in_the_cell": {"Ba": 3, "Nb": 4, "O": 67, "Te": 27}, "density_g_per_cm3": 5.406, "youngs_modulus_gpa": 45.732, "mean_coordination": 4.706, "mean_bond_length_angstrom": 2.131, "formation_energy_ev_per_atom": -1.499, "static_dielectric_constant": 24.738, "refractive_index": 2.144, "tauc_gap_ev": 3.694, "bulk_modulus_gpa": 36.046, "shear_modulus_gpa": 17.746, "electronic_dielectric_constant": 4.339, "hse06_gap_between_levels_at_gamma_ev": 3.798, "failures": [], "structure_from_the_learned_potential": {"cubic_cell_side_angstrom": 11.68, "positions_angstrom": {"Ba": [[2.474, 4.102, 7.08], [2.324, 9.266, 1.268], [6.604, 9.39, 6.395]], "Nb": [[5.759, 10.493, 10.828], [2.185, 2.344, 11.306], [1.246, 6.49, 4.314], [0.266, 0.357, 2.187]], "O": [[4.857, 10.501, 9.163], [0.161, 5.79, 5.948], [4.509, 1.4, 8.468], [10.84, 6.279, 3.792], [5.746, 0.842, 10.707], [7.753, 8.228, 4.175], [8.526, 7.531, 0.383], [0.294, 11.179, 8.341], [7.986, 2.083, 11.581], [4.976, 2.079, 3.272], [1.916, 11.616, 2.675], [3.094, 9.514, 4.635], [3.8, 5.976, 8.891], [9.356, 0.923, 8.486], [7.277, 7.558, 8.232], [5.338, 4.382, 6.634], [10.89, 11.082, 3.547], [0.975, 2.452, 5.421], [9.386, 7.419, 5.993], [6.511, 8.697, 10.715], [7.487, 1.816, 5.752], [9.698, 0.632, 1.374], [2.107, 6.997, 11.157], [1.148, 11.193, 5.707], [8.69, 6.239, 2.509], [10.05, 1.757, 5.076], [5.801, 3.519, 11.607], [1.057, 5.761, 8.81], [11.573, 2.282, 2.848], [9.335, 3.371, 9.585], [1.436, 9.716, 10.397], [2.609, 0.799, 10.251], [3.336, 3.461, 9.975], [0.863, 1.541, 0.635], [7.743, 10.334, 8.798], [9.007, 4.7, 0.4], [10.177, 10.34, 10.088], [6.147, 6.04, 3.498], [4.966, 1.898, 6.0], [3.167, 6.47, 3.691], [1.881, 4.238, 0.438], [3.566, 2.061, 0.915], [0.044, 10.689, 0.852], [1.244, 4.604, 3.914], [8.718, 10.986, 5.392], [6.963, 2.562, 8.277], [8.239, 4.867, 7.301], [0.651, 2.884, 9.972], [3.721, 3.8, 4.664], [4.464, 5.725, 11.492], [7.261, 11.08, 0.498], [4.464, 10.309, 0.285], [11.099, 3.901, 7.785], [6.503, 6.721, 6.005], [2.127, 1.433, 7.508], [10.407, 8.652, 2.32], [0.023, 8.333, 7.359], [1.026, 7.097, 2.382], [7.351, 6.065, 10.394], [4.244, 11.037, 6.666], [4.068, 4.381, 2.084], [4.617, 7.81, 1.883], [8.467, 10.311, 2.816], [2.318, 7.134, 5.962], [0.586, 8.487, 4.664], [8.483, 2.97, 2.583], [5.562, 10.78, 4.339]], "Te": [[8.495, 0.952, 4.384], [2.304, 7.106, 9.291], [8.039, 7.835, 10.013], [10.696, 6.729, 7.14], [6.549, 5.725, 7.624], [0.325, 11.175, 10.395], [4.886, 4.476, 10.114], [6.083, 1.092, 7.369], [4.798, 7.481, 3.677], [7.589, 5.916, 0.824], [5.561, 3.426, 4.926], [9.504, 10.728, 8.287], [9.397, 2.784, 0.993], [11.172, 4.299, 9.623], [1.678, 8.984, 6.141], [3.284, 2.816, 2.835], [3.245, 11.594, 8.521], [7.941, 6.394, 4.471], [2.956, 5.683, 1.052], [9.805, 9.55, 4.063], [0.445, 0.855, 6.801], [8.925, 2.889, 7.785], [3.849, 11.301, 4.766], [6.194, 1.773, 0.58], [10.735, 6.807, 2.001], [11.352, 3.349, 4.384], [9.01, 10.56, 0.974]]}}, "structure_relaxed_by_dft": {"cubic_cell_side_angstrom": 11.764, "positions_angstrom": {"Ba": [[2.52, 4.051, 7.148], [2.346, 9.336, 1.252], [6.701, 9.451, 6.455]], "Nb": [[5.841, 10.577, 10.878], [2.211, 2.363, 11.384], [1.253, 6.535, 4.352], [0.268, 0.365, 2.171]], "O": [[4.943, 10.664, 9.207], [0.168, 5.831, 5.979], [4.552, 1.441, 8.489], [10.928, 6.329, 3.818], [5.802, 0.859, 10.793], [7.799, 8.284, 4.212], [8.558, 7.548, 0.375], [0.278, 11.285, 8.411], [8.018, 2.134, 11.663], [4.991, 2.112, 3.3], [1.906, 11.683, 2.683], [3.119, 9.598, 4.722], [3.797, 5.999, 8.988], [9.415, 0.96, 8.541], [7.328, 7.582, 8.312], [5.397, 4.426, 6.636], [10.947, 11.16, 3.528], [0.976, 2.481, 5.463], [9.459, 7.428, 5.999], [6.585, 8.771, 10.757], [7.563, 1.79, 5.831], [9.755, 0.628, 1.346], [2.111, 7.004, 11.224], [1.089, 11.259, 5.754], [8.755, 6.306, 2.533], [10.139, 1.757, 5.127], [5.813, 3.523, 11.692], [1.073, 5.76, 8.881], [11.658, 2.289, 2.872], [9.412, 3.439, 9.653], [1.393, 9.756, 10.453], [2.66, 0.841, 10.295], [3.402, 3.483, 10.076], [0.878, 1.553, 0.625], [7.796, 10.462, 8.891], [9.072, 4.736, 0.418], [10.248, 10.48, 10.169], [6.182, 6.108, 3.534], [5.042, 1.927, 6.046], [3.17, 6.488, 3.739], [1.899, 4.256, 0.459], [3.568, 2.076, 0.94], [0.058, 10.783, 0.829], [1.233, 4.624, 3.921], [8.806, 11.059, 5.4], [7.021, 2.588, 8.335], [8.274, 4.895, 7.382], [0.668, 2.932, 10.05], [3.754, 3.808, 4.701], [4.494, 5.735, 11.595], [7.322, 11.166, 0.497], [4.516, 10.353, 0.216], [11.19, 3.913, 7.861], [6.575, 6.768, 6.058], [2.144, 1.407, 7.529], [10.474, 8.705, 2.339], [11.756, 8.378, 7.343], [1.02, 7.154, 2.42], [7.341, 6.093, 10.508], [4.267, 11.138, 6.73], [4.059, 4.415, 2.115], [4.602, 7.885, 1.968], [8.533, 10.387, 2.811], [2.315, 7.209, 5.987], [0.617, 8.545, 4.679], [8.532, 2.984, 2.559], [5.6, 10.839, 4.434]], "Te": [[8.585, 0.969, 4.457], [2.306, 7.109, 9.367], [8.073, 7.822, 10.1], [10.774, 6.771, 7.146], [6.591, 5.76, 7.661], [0.332, 11.244, 10.456], [4.937, 4.51, 10.21], [6.152, 1.135, 7.424], [4.795, 7.497, 3.739], [7.661, 5.942, 0.865], [5.589, 3.438, 4.949], [9.546, 10.852, 8.389], [9.444, 2.807, 0.981], [11.284, 4.343, 9.681], [1.672, 9.051, 6.168], [3.304, 2.843, 2.862], [3.311, 11.716, 8.583], [7.981, 6.46, 4.495], [2.975, 5.695, 1.046], [9.875, 9.652, 4.053], [0.45, 0.847, 6.86], [9.0, 2.937, 7.872], [3.894, 11.367, 4.843], [6.24, 1.795, 0.569], [10.832, 6.87, 2.039], [11.464, 3.368, 4.4], [9.062, 10.654, 0.976]]}}, "run_times": ["melt and quench on the learned potential PET-MAD-S 1.6 (with VASP's single points, to correct its pressure), 6 runs (98 to 101 atoms): 6,973 to 12,409 s each on 4 vCPUs (AMD EPYC).", "r²SCAN+rVV10 relaxation in VASP, 6 runs (98 to 101 atoms): 706 to 3,034 s each on 16 vCPUs (AMD EPYC, Intel Xeon).", "r²SCAN response to a field in VASP, 4 runs (98 to 101 atoms): 1,636 to 2,931 s each on 16 vCPUs (AMD EPYC, Intel Xeon).", "r²SCAN+rVV10 force constants in VASP, 4 runs (98 to 101 atoms): 623 to 1,157 s each on 16 vCPUs (AMD EPYC, Intel Xeon).", "r²SCAN+rVV10 elastic constants in VASP, 6 runs (98 to 101 atoms): 1,103 to 2,515 s each on 16 vCPUs (AMD EPYC, Intel Xeon).", "HSE06 levels in VASP, 4 runs (98 to 101 atoms): 188 to 387 s each on 16 vCPUs (AMD EPYC, Intel Xeon).", "r²SCAN optical spectrum in VASP, 4 runs (98 to 101 atoms): 704 to 1,619 s each on 16 vCPUs (AMD EPYC)."]}